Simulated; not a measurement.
{"material": "amorphous SiO₂/largely crystalline HfO₂ with an oxide layer of Eu", "family": "dipole layers between amorphous silica and largely crystalline hafnia", "design": {"dopant": "Eu", "codopant": null, "share": 50}, "added_cations_1e14_per_cm2": {"Eu": 7.26}, "method": "Learned potentials made this structure. NEP89 quenched the two films, and PET-MAD relaxed them, and then, with every mass set to 25 u, melted the middle of the stack at 5000 K, held it at 3200 K for 4.5 ps, cooled it to 1400 K in 9 ps and then to 100 K, and relaxed it. r²SCAN in VASP at 420 eV (PAW, Γ point, dipole correction) then relaxed it for up to 12 steps, towards 0.12 eV/Å. Atoms tagged 0 stayed where the potentials put them, and those tagged 2 moved as one body. A threshold shift is the vacuum step of a blank, which is the same stack with a layer of HfO₂, less this stack's. The learned potential is poor for open 4f shells, so it melted Y in place of Eu, and only the DFT relaxation tells the two apart. There Eu is trivalent, with its 4f electrons held in the core, so their levels are left out of the gap. Our DFT code has no PAW file of Eu, Gd or Yb with 4f in the core, so VASP calculated these cells. The undoped ones are our DFT code's.", "check_against_measurements": "This method missed its check: for six elements, differences between mean shifts were 0.32 V off, where 0.25 was allowed and predicting no change gives 0.44. That supports a large change's direction, and not its size. The other quantities are unchecked. No measured shift was compared for Eu.", "limits": "There is no silicon channel, gate metal or fixed charge, and the layer was put at the interface by hand. The potentials have no explicit long-range electrostatics. PET-MAD's energies favour large dipoles more than r²SCAN's do, so it probably exaggerates differences between layers. The slab's free faces can set its gap. The melt's height is fixed by an assumed volume for each oxide, which the added thickness mostly repeats.", "note": "This is one small glass. Its step scatters from glass to glass by 0.6 to 1.2 V, depending on the layer, so only the mean of many is a prediction. A state's shares are of its weight inside VASP's PAW spheres, and another division would give other shares.", "zero_of_the_shifts": "The blank only adds HfO₂ to HfO₂, which should shift nothing, yet its vacuum step lies 0.26 ± 0.05 V from that of the stack with no layer, for an unknown cause. So the zero of these shifts is unsure by about that much, and those from the blank were mostly more negative than the measured ones.", "threshold_shift_of_all_cells_V": {"mean": -0.406, "standard_error": 0.071, "cells": 128, "mean_from_the_stack_with_no_layer": -0.141}, "r2SCAN": {"vacuum_step_hafnia_less_silica_eV": -1.629, "slab_gap_eV": 4.109, "highest_filled_state_shares": {"O": 0.91, "Si": 0.01, "Hf": 0.04, "Eu": 0.04}, "lowest_empty_state_shares": {"O": 0.14, "Si": 0.0, "Hf": 0.84, "Eu": 0.01}, "threshold_shift_V": 0.129, "largest_force_left_eV_per_angstrom": 0.386, "dopants": {"Eu": {"effective_coordination_number": 5.58, "oxygen_bond_angstrom": 2.317, "share_of_its_oxygens_on_Si": 0.4, "share_of_its_oxygens_on_Hf": 0.67}}, "Si_O_Si_bridges": 41, "oxygens_on_one_Si": 14, "O_O_bonds": 0}, "structure_from_the_learned_potentials": {"cell_angstrom": [10.5, 10.5, 29.0], "elements": "O Si O O O O Si O O O Si O O O Si O O Si O Si O Si O O O Si O Si Si O Si Si O O O O Si O O O O O Si O O O O O Si Si Si Si O O O O O O O O Si O O Si Si Si O O Si O Si O O Hf O Hf Hf Hf Hf O Hf O Hf Hf O O Hf O Hf O Hf O Hf O O Hf O O O Hf O Hf O O O O O O O O O O Hf O O O O O O O O O O O Hf Hf Hf O Hf O O Hf O O O O Hf O Hf O Hf O O O O Eu Eu Eu Eu Eu Eu O O O O O O O O Eu Eu O O O", "tags": "01010000100110100100010101110100001000111101111011010101101111101001001111221122122112121211222211111221222112212122211112221221111212111222212111111111111111111111", "positions_angstrom": [[2.121, 7.28, 5.094], [6.348, 8.479, 9.894], [10.264, 1.556, 7.829], [2.63, 0.889, 14.294], [2.691, 8.242, 7.584], [8.355, 8.876, 6.649], [4.831, 10.38, 5.978], [0.05, 10.174, 5.868], [6.86, 8.907, 13.418], [6.27, 8.581, 8.216], [0.687, 0.964, 6.605], [1.4, 7.469, 9.763], [1.412, 2.394, 9.741], [10.127, 7.461, 5.465], [2.214, 0.04, 12.962], [0.096, 8.623, 7.881], [5.405, 4.219, 6.244], [4.957, 5.697, 10.047], [1.073, 3.748, 7.434], [0.381, 2.865, 8.588], [3.674, 9.359, 5.399], [9.818, 3.769, 15.645], [3.021, 3.514, 5.571], [8.747, 10.453, 12.801], [0.8, 4.905, 5.11], [8.226, 4.611, 13.306], [0.532, 7.263, 14.786], [3.948, 0.944, 15.276], [0.868, 6.426, 5.678], [5.48, 4.406, 10.787], [1.425, 3.586, 5.859], [3.498, 0.993, 8.2], [4.831, 1.484, 5.504], [4.603, 10.494, 7.57], [8.662, 4.798, 11.74], [6.742, 6.724, 6.487], [9.913, 8.779, 6.419], [4.023, 2.496, 7.802], [3.494, 0.804, 9.804], [2.665, 2.975, 12.019], [7.726, 8.705, 10.825], [0.713, 5.237, 10.842], [6.857, 8.356, 6.731], [3.338, 5.899, 10.446], [1.637, 7.116, 12.307], [9.712, 3.72, 9.387], [5.719, 7.092, 10.411], [1.055, 6.288, 7.296], [1.853, 6.375, 10.862], [0.57, 7.85, 13.269], [1.317, 7.613, 8.187], [8.177, 8.944, 12.41], [0.813, 2.128, 5.456], [9.531, 7.982, 12.71], [2.126, 0.716, 7.348], [5.348, 1.378, 11.756], [3.795, 1.511, 16.801], [6.137, 9.443, 5.735], [9.959, 2.224, 15.333], [0.496, 4.588, 16.37], [4.449, 0.262, 11.005], [9.602, 4.643, 14.229], [7.246, 3.321, 13.564], [5.452, 5.758, 6.857], [9.953, 4.226, 10.928], [3.242, 7.932, 6.066], [4.287, 6.706, 6.25], [5.409, 9.682, 10.362], [4.372, 2.923, 6.259], [5.309, 5.519, 8.464], [1.382, 2.311, 11.382], [1.224, 0.79, 11.959], [7.73, 4.414, 20.211], [7.964, 5.422, 18.223], [2.604, 3.236, 21.885], [4.355, 4.65, 22.371], [2.609, 8.201, 19.636], [2.696, 3.206, 19.808], [4.354, 9.897, 22.384], [6.109, 5.762, 22.09], [7.869, 0.398, 18.727], [9.603, 3.232, 21.889], [0.854, 4.647, 22.371], [0.654, 0.141, 18.307], [2.59, 4.35, 18.174], [2.604, 0.51, 22.088], [9.603, 8.143, 19.791], [4.353, 8.523, 23.856], [9.066, 6.765, 15.566], [7.85, 3.275, 23.843], [4.478, 0.358, 18.379], [9.627, 4.325, 18.567], [9.605, 1.981, 23.473], [2.604, 8.484, 21.901], [4.351, 3.278, 23.842], [0.855, 9.896, 22.384], [5.082, 1.854, 14.534], [4.302, 9.624, 20.172], [6.173, 4.402, 18.164], [0.848, 5.477, 18.2], [1.164, 1.835, 19.442], [7.856, 4.648, 22.374], [0.854, 6.082, 23.902], [8.72, 8.654, 15.47], [4.355, 0.839, 23.901], [6.101, 3.238, 21.887], [6.102, 8.485, 21.901], [4.419, 4.318, 20.274], [5.132, 4.516, 15.81], [0.855, 0.838, 23.902], [0.857, 3.276, 23.841], [7.898, 1.853, 20.115], [2.605, 7.229, 23.48], [4.245, 1.842, 19.654], [7.86, 6.082, 23.904], [9.604, 0.505, 22.093], [6.106, 0.51, 22.09], [9.675, 6.635, 17.494], [0.857, 10.099, 16.401], [4.362, 9.881, 15.538], [9.439, 9.467, 18.3], [9.606, 5.76, 22.086], [9.602, 8.481, 21.899], [4.354, 6.083, 23.9], [6.132, 3.13, 19.783], [7.853, 9.895, 22.386], [6.105, 1.986, 23.471], [0.929, 4.315, 20.242], [5.579, 6.041, 14.706], [7.867, 9.607, 20.29], [4.544, 5.527, 13.25], [2.605, 1.986, 23.47], [0.798, 7.029, 19.736], [2.603, 5.762, 22.086], [2.22, 7.008, 17.617], [7.942, 7.008, 19.517], [9.769, 2.846, 19.813], [7.855, 0.836, 23.906], [9.606, 7.228, 23.48], [0.855, 8.523, 23.856], [6.106, 7.231, 23.482], [4.498, 7.27, 15.884], [7.85, 8.522, 23.857], [6.183, 9.633, 18.038], [10.445, 2.96, 11.81], [6.53, 9.018, 15.763], [2.436, 8.492, 16.015], [6.064, 8.161, 19.778], [6.471, 2.838, 16.179], [4.226, 5.658, 17.602], [9.704, 0.141, 14.994], [1.288, 9.33, 13.616], [0.839, 9.583, 20.122], [7.565, 5.969, 13.984], [6.301, 1.684, 18.137], [8.336, 4.14, 16.374], [2.719, 9.664, 18.156], [7.174, 6.722, 16.582], [3.51, 10.034, 12.149], [6.894, 1.053, 13.3], [4.633, 3.523, 12.477], [7.424, 0.642, 15.484], [9.531, 1.462, 18.21], [4.249, 7.067, 19.338]]}, "structure_after_r2SCAN": {"cell_angstrom": [10.5, 10.5, 29.0], "elements": "O Si O O O O Si O O O Si O O O Si O O Si O Si O Si O O O Si O Si Si O Si Si O O O O Si O O O O O Si O O O O O Si Si Si Si O O O O O O O O Si O O Si Si Si O O Si O Si O O Hf O Hf Hf Hf Hf O Hf O Hf Hf O O Hf O Hf O Hf O Hf O O Hf O O O Hf O Hf O O O O O O O O O O Hf O O O O O O O O O O O Hf Hf Hf O Hf O O Hf O O O O Hf O Hf O Hf O O O O Eu Eu Eu Eu Eu Eu O O O O O O O O Eu Eu O O O", "tags": "01010000100110100100010101110100001000111101111011010101101111101001001111221122122112121211222211111221222112212122211112221221111212111222212111111111111111111111", "positions_angstrom": [[2.121, 7.28, 5.094], [6.346, 8.434, 9.857], [10.264, 1.556, 7.829], [2.818, 0.737, 14.169], [2.691, 8.242, 7.584], [8.355, 8.876, 6.649], [4.831, 10.38, 5.978], [0.05, 10.174, 5.868], [6.898, 8.468, 13.216], [6.27, 8.581, 8.216], [0.687, 0.964, 6.605], [1.417, 7.48, 9.764], [1.406, 2.419, 9.758], [10.127, 7.461, 5.465], [2.272, -0.013, 12.831], [0.096, 8.623, 7.881], [5.405, 4.219, 6.244], [4.944, 5.66, 10.038], [1.073, 3.748, 7.434], [0.381, 2.865, 8.588], [3.674, 9.359, 5.399], [10.115, 3.912, 15.255], [3.021, 3.514, 5.571], [8.719, 10.249, 12.544], [0.8, 4.905, 5.11], [8.392, 4.697, 13.085], [0.635, 7.241, 14.663], [4.045, 1.07, 15.227], [0.868, 6.426, 5.678], [5.488, 4.402, 10.842], [1.425, 3.586, 5.859], [3.498, 0.993, 8.2], [4.831, 1.484, 5.504], [4.603, 10.494, 7.57], [8.64, 4.917, 11.495], [6.742, 6.724, 6.487], [9.913, 8.779, 6.419], [4.023, 2.496, 7.802], [3.472, 0.741, 9.78], [2.489, 3.124, 12.107], [7.798, 8.488, 10.654], [0.724, 5.186, 10.693], [6.857, 8.356, 6.731], [3.305, 5.776, 10.287], [1.727, 6.974, 12.248], [9.654, 3.714, 9.264], [5.585, 7.125, 10.408], [1.055, 6.288, 7.296], [1.876, 6.305, 10.772], [0.638, 7.756, 13.13], [1.317, 7.613, 8.187], [8.217, 8.711, 12.236], [0.813, 2.128, 5.456], [9.629, 7.837, 12.524], [2.126, 0.716, 7.348], [5.202, 1.441, 11.712], [3.682, 1.623, 16.708], [6.137, 9.443, 5.735], [10.042, 2.347, 15.012], [0.826, 4.678, 15.96], [4.472, 0.24, 10.941], [9.863, 4.754, 13.828], [7.499, 3.352, 13.379], [5.452, 5.758, 6.857], [9.914, 4.261, 10.763], [3.242, 7.932, 6.066], [4.287, 6.706, 6.25], [5.608, 9.764, 10.409], [4.372, 2.923, 6.259], [5.309, 5.519, 8.464], [1.3, 2.373, 11.393], [1.222, 0.849, 11.984], [8.057, 4.153, 19.76], [8.258, 5.312, 17.988], [2.901, 2.991, 21.419], [4.651, 4.405, 21.905], [2.888, 8.033, 19.237], [2.989, 3.01, 19.336], [4.651, 9.653, 21.919], [6.405, 5.517, 21.625], [8.13, 0.257, 18.35], [9.9, 2.988, 21.423], [1.151, 4.403, 21.905], [0.907, 0.035, 17.966], [2.874, 4.258, 17.781], [2.901, 0.265, 21.623], [9.914, 7.951, 19.326], [4.65, 8.279, 23.39], [9.223, 6.756, 15.465], [8.147, 3.03, 23.378], [4.686, 0.191, 17.946], [9.94, 4.174, 18.104], [9.902, 1.737, 23.007], [2.9, 8.239, 21.435], [4.648, 3.033, 23.376], [1.152, 9.651, 21.919], [5.156, 1.951, 14.427], [4.556, 9.44, 19.712], [6.472, 4.262, 17.727], [1.161, 5.359, 17.884], [1.4, 1.693, 19.069], [8.153, 4.403, 21.908], [1.151, 5.837, 23.436], [8.884, 8.644, 15.241], [4.652, 0.594, 23.435], [6.398, 2.993, 21.421], [6.399, 8.241, 21.435], [4.708, 4.118, 19.814], [5.49, 4.706, 15.126], [1.152, 0.593, 23.437], [1.154, 3.032, 23.376], [8.136, 1.67, 19.712], [2.901, 6.984, 23.014], [4.544, 1.661, 19.279], [8.157, 5.837, 23.439], [9.901, 0.26, 21.628], [6.403, 0.266, 21.625], [9.958, 6.633, 17.351], [1.057, 10.114, 16.052], [4.628, 10.1, 15.705], [9.718, 9.369, 17.912], [9.902, 5.515, 21.621], [9.899, 8.237, 21.434], [4.651, 5.838, 23.434], [6.358, 2.915, 19.321], [8.15, 9.651, 21.921], [6.402, 1.741, 23.006], [1.216, 4.135, 19.797], [5.688, 6.359, 14.073], [8.182, 9.412, 19.85], [4.381, 5.833, 12.882], [2.902, 1.742, 23.004], [1.139, 6.849, 19.404], [2.9, 5.518, 21.62], [2.477, 6.91, 17.233], [8.304, 6.764, 19.356], [9.999, 2.705, 19.366], [8.152, 0.592, 23.44], [9.903, 6.984, 23.014], [1.151, 8.279, 23.39], [6.403, 6.986, 23.016], [4.757, 7.443, 15.469], [8.146, 8.277, 23.392], [6.455, 9.576, 17.722], [10.304, 2.966, 11.689], [6.699, 9.014, 15.521], [2.609, 8.473, 15.689], [6.391, 7.93, 19.279], [6.851, 2.956, 15.778], [4.52, 5.574, 17.102], [9.873, 0.173, 14.678], [1.328, 9.266, 13.398], [1.106, 9.392, 19.717], [7.729, 6.008, 13.79], [6.548, 1.575, 17.681], [8.673, 4.479, 15.976], [2.897, 9.538, 17.797], [7.395, 6.795, 16.626], [3.515, 9.91, 11.996], [7.064, 1.182, 12.915], [4.497, 3.608, 12.599], [7.593, 0.67, 15.041], [9.763, 1.348, 17.791], [4.486, 6.885, 18.926]]}, "run_times": ["melt and quench of 2 cells with the learned potential PET-MAD, 64 runs (164 atoms): 2,331 to 5,099 s each on 4 vCPUs (AMD EPYC, Intel Xeon).", "r²SCAN relaxation in VASP, 128 runs (164 atoms): 930 to 4,250 s each on 16 vCPUs (AMD EPYC, Intel Xeon).", "HSE06 single point in VASP, 4 runs (164 atoms): 1,273 to 1,551 s each on 16 vCPUs (AMD EPYC)."]}